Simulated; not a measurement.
{"formula": "Hf2Se3S", "space_group": "Pmn2_1", "property": "band gap under pressure", "method": {"name": "r²SCAN+rVV10, from cells of slightly less and more volume with the shape and atoms relaxed, at 0 K", "program": "dft", "known_error": "In our tests of r²SCAN on nine mostly stiff crystals without moments, the gap's dE/d ln V was on average 1.0 eV from the measured one and its dE/dP 7 meV per GPa, though a soft crystal's error per GPa can be many times that."}, "notes": ["Its molecules, chains or layers are only weakly bound to one another, so the modulus, and any slope per GPa, is rough.", "The slopes leave out spin–orbit coupling, which can change them.", "The remaining notes are on the crystal's structure and ground state.", "With spin–orbit coupling a gap in r²SCAN+rVV10 is usually too narrow, so it needn't be nearer the real one than the gap without."], "caution": "The crystal's structure or ground state is in some doubt; see the notes after the results.", "structure": {"cell": {"a": 3.722, "b": 6.443, "c": 12.455}, "sites": [["Hf", "2a", 0, 0.0803, 0], ["Hf", "2a", 0, 0.4147, 0.499], ["Se", "2a", 0, 0.4162, 0.1248], ["Se", "2a", 0, 0.7489, 0.8717], ["Se", "2a", 0, 0.7501, 0.3727], ["S", "2a", 0, 0.0838, 0.6103]], "relaxed_in": "r²SCAN+rVV10", "starting_structure": "a calculated one from the Open Quantum Materials Database"}, "values": {"gap_slope_with_pressure_meV_per_GPa": -66.5, "gap_slope_with_log_volume_eV": 1.83, "least_direct_gap_slope_with_log_volume_eV": 2.22, "hydrostatic_bulk_modulus_GPa": 27.5}, "ground_state": {"method": "r²SCAN+rVV10", "program": "dft", "energy_above_hull_meV_per_atom": 6, "band_gap_eV": 0.9, "band_gap_with_spin_orbit_eV": 0.77, "magnetic_order": "none"}, "notes_on_the_results": {"notes": ["With 2% less and more volume (steps of 0.02 in ln V), and the shape and atoms relaxed, the pressure changes by +0.61 and −0.49 GPa, which is a bulk modulus of 27.5 GPa. Each 1% of volume changes a by 0.13%, b by 0.13% and c by 0.74%.", "The r²SCAN+rVV10 gap changes by −37 meV when squeezed and by +36 meV when stretched, so dE/d ln V is 1.83 eV and dE/dP is −66.5 meV per GPa.", "The least direct gap changes by −45 meV when squeezed and by +44 meV when stretched, so its dE/d ln V is 2.22 eV and its dE/dP is −80.8 meV per GPa.", "The remaining notes are on the crystal's structure and ground state.", "At its size, the gap in r²SCAN+rVV10 is typically 20 to 40% too narrow, by our tests, and can be under half the real one."]}, "run_times": {"this_property": ["r²SCAN+rVV10 relaxation in a fixed cell, 6 runs (12 atoms, 150 k-points): from 12 s (1 step) to 59 s (5 steps) on 16 vCPUs (Intel Xeon), summing to 3.2 min.", "r²SCAN+rVV10 single point with band energies, 3 runs (12 atoms, 80 k-points, bands at 23 k-points): 35 to 51 s each on 4 vCPUs (Intel Xeon), summing to 2.0 min.", "Together these used 59 vCPU-minutes."]}}